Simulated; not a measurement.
{"formula": "Sr6YMn0.75Sc0.25(BO3)6", "space_group": "P-1", "property": "random alloy", "of": {"alloy": "Sr6YMn1-xScx(BO3)6", "x": 0.25}, "method": {"name": "r²SCAN+U (U = 1.7 eV on Mn) on a special quasirandom cell of 128 atoms, at 0 K and without the entropy of mixing; the gap is HSE06's without spin–orbit coupling, from that cell's highest filled level to its lowest empty one", "program": "The DFT code, and icet 4.0 for the arrangement", "known_error": "In our tests on 44 magnetic insulators of 3d metals, HSE06 missed the measured gap, mostly an edge of absorption, by 0.7 eV on average, and was usually too wide."}, "notes": ["The gap is that of one small arrangement, whose outermost levels may lie on a few atoms, so it can differ in a larger cell.", "In our tests two codes' mixing energies differed by up to 1.3 meV per atom, which here would be 0.22 eV in the interaction parameter.", "r²SCAN+U can choose the wrong magnetic order for an end member, or give one to a crystal that really has none.", "The cell holds a single Sc atom, so it shows an isolated impurity and no clusters.", "The distances are means over each shared site's 6 nearest atoms."], "values": {"band_gap_eV": 3.02, "mixing_energy_meV_per_atom": 0.4, "interaction_parameter_eV_per_shared_site": 0.075, "formation_energy_eV_per_atom": -3.156, "net_spin_moment_μB_per_atom": 0.09, "mean_sizes_of_spin_moments_in_atomic_spheres_μB": {"Mn": 3.4}, "density_g_per_cm3": 4.27, "volume_Å3_per_atom": 12.38, "volume_above_vegards_law_percent": 0.0, "mean_nearest_neighbour_distances_Å": {"Mn–O": 2.04, "Sc–O": 2.08}}, "structure": {"cell": {"a": 7.651, "b": 7.657, "c": 7.769, "alpha": 104.75, "beta": 105.52, "gamma": 105.28}, "sites": [["Sr", "2i", 0.164, 0.2641, 0.6523], ["Sr", "2i", 0.2686, 0.6491, 0.1619], ["Sr", "2i", 0.3495, 0.8331, 0.7357], ["Y", "1a", 0, 0, 0], [{"Mn": 0.75, "Sc": 0.25}, "1h", 0.5, 0.5, 0.5], ["B", "2i", 0.0492, 0.3753, 0.2973], ["B", "2i", 0.2966, 0.0478, 0.3781], ["B", "2i", 0.3789, 0.2979, 0.0403], ["O", "2i", 0.0101, 0.8179, 0.7231], ["O", "2i", 0.0693, 0.5518, 0.8028], ["O", "2i", 0.1834, 0.2767, 0.9845], ["O", "2i", 0.1991, 0.9294, 0.452], ["O", "2i", 0.2304, 0.4998, 0.432], ["O", "2i", 0.2773, 0.9882, 0.1882], ["O", "2i", 0.4295, 0.2308, 0.4987], ["O", "2i", 0.4441, 0.1878, 0.9229], ["O", "2i", 0.4953, 0.5639, 0.7871]], "relaxed_in": "r²SCAN+U", "starting_structure": "one between the relaxed Sr6YMn(BO3)6 and Sr6YSc(BO3)6, both begun in the structure of Sr6YMn(BO3)6, which is a calculated one from the Materials Cloud three-dimensional crystals database, as copied in the data set Massive Atomic Diversity"}, "ground_state": {"method": "r²SCAN+U", "program": "dft", "energy_above_hull_meV_per_atom": 0}, "notes_on_the_results": {"notes": ["The cell's spins were started in the ferromagnetic order that was found for Sr6YMn(BO3)6, with its ions' orbitals filled as in the end members. No other start was tried, so a lower state may exist, and a real alloy's spins may be disordered. The mixing energy is taken from each end member's own lowest state, which for Sr6YSc(BO3)6 has no moments.", "The structure is the supercell's average, in Sr6YMn(BO3)6's symmetry, and the atoms lie up to 0.10 Å from its sites. A learned potential took the relaxation's first steps, and DFT finished it.", "The formation energy is relative to fcc Sr (ferromagnetic in r²SCAN, unlike the real metal; the moments lower that metal by about 8 meV per Sr atom), hcp Y (ferromagnetic in r²SCAN, unlike the real metal; the moments lower that metal by about 40 meV per Y atom), Mn's fitted energy, hcp Sc (ferromagnetic in r²SCAN, unlike the real metal; the moments lower that metal by about 40 meV per Sc atom), α-rhombohedral B and O₂'s fitted energy.", "The SrB₂O₄ on the hull lies 7 meV per atom below a measured form, which is in space group Pbcn (COD 2004652)."]}, "run_times": {"this_property": ["The learned potential PET-OMat, first guess at the structure, which DFT may not use (32 atoms): 10 s on 4 vCPUs (AMD EPYC).", "r²SCAN+U single point (32 atoms, 3×3×3 k-mesh, spin-polarised): 14 s on 16 vCPUs (AMD EPYC).", "r²SCAN+U search for the lowest filling of the orbitals, 3 runs (32 atoms, spin-polarised, light settings): from 22 s (8 k-points) to 4.3 min (2×2×2 k-mesh) on 4 vCPUs (AMD EPYC), summing to 5.0 min.", "r²SCAN+U single point, 24 runs (spin-polarised): from 10 s (32 atoms, 18 k-points, light settings) to 41 s (64 atoms, 24 k-points, light settings) on 16 vCPUs, summing to 7.8 min.", "r²SCAN+U relaxation, 6 runs (spin-polarised): from 48 s (32 atoms, 100 k-points, 2 steps) to 2.1 min (32 atoms, 54 k-points, 14 steps) on 16 vCPUs, summing to 7.1 min.", "r²SCAN+U single point with band energies, 3 runs (32 atoms, 120 k-points, spin-polarised): from 45 s (bands at 30 k-points) to 88 s (bands at 124 k-points) on 16 vCPUs (AMD EPYC), summing to 3.2 min.", "The learned potential PET-MAD, first guess at the structure, which DFT may not use (32 atoms): 20 s on 4 vCPUs (AMD EPYC).", "r²SCAN single point, 2 runs (32 atoms, 3×3×3 k-mesh, spin-polarised): 12 to 16 s each on 16 vCPUs (AMD EPYC).", "r²SCAN relaxation, 3 runs (32 atoms): from 11 s (18 k-points, 5 steps) to 24 s (120 k-points, 2 steps) on 16 vCPUs (AMD EPYC), summing to 52 s.", "r²SCAN single point with band energies, 3 runs (32 atoms, 120 k-points): from 25 s (bands at 17 k-points) to 47 s (bands at 129 k-points) on 16 vCPUs (AMD EPYC), summing to 1.8 min.", "The learned potential PET-OMat, relaxations of the shaken end members, with the choice of their supercell (128 atoms): 91 s on 4 vCPUs (AMD EPYC).", "icet and the learned potential PET-OMat, search for a special quasirandom structure, and its relaxation to start DFT from (128 atoms): 66 s on 4 vCPUs (AMD EPYC).", "r²SCAN+U relaxation (128 atoms, 8 k-points, spin-polarised, 7 steps): 3.8 min on 16 vCPUs (AMD EPYC).", "r²SCAN+U single point (128 atoms, 3×3×3 k-mesh, spin-polarised): 5.5 min on 16 vCPUs (AMD EPYC).", "r²SCAN+U single point with band energies, 2 runs (128 atoms, 3×3×3 k-mesh, spin-polarised): 8.7 min (bands at 30 k-points) and 12 min (bands at 53 k-points) on 16 vCPUs (AMD EPYC).", "HSE06 single point with band energies (128 atoms, 4 k-points, bands at 1 k-point, spin-polarised): 3.4 min on 32 vCPUs (AMD EPYC).", "Together these used 16 vCPU-hours.", "Its runs, timed or not, include those on its pure end members."]}}